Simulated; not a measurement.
{"formula": "SeIBr", "space_group": "Cm", "property": "Bader charges", "method": {"name": "r²SCAN+rVV10, with Bader's analysis of the density", "program": "our DFT code", "known_error": "In our tests on over 100 crystals, our DFT code's and VASP's mean charges of an element differed by 0.01 e in the median, and by about 0.3 e at most, in perchlorates, where our DFT code's match a calculation with all the electrons."}, "notes": ["Sites are numbered by element in the order of the structure's list, and are given only where an element's atoms differ by 0.05 e or more.", "A Bader charge is not an oxidation state: in a salt it's usually smaller, and in an alloy it also counts how the atoms share the space.", "Our own script averages the atoms' charges, and gives any maximum of the density on a bond between two like atoms of a non-metal or metalloid to those atoms.", "The values leave out spin–orbit coupling."], "caution": "The crystal's structure or ground state is in some doubt; see the notes after the results.", "values": {"mean_charges_e": {"Se": 0.18, "I": 0.12, "Br": -0.3}, "charges_of_unlike_sites_e": {"Se1": 0.09, "Se2": 0.27, "Br1": -0.22, "Br2": -0.38}, "mean_basin_volumes_Å3": {"Se": 27.6, "I": 42.6, "Br": 38.6}}, "structure": {"cell": {"a": 8.494, "b": 7.924, "c": 6.516, "beta": 93.52}, "sites": [["Se", "2a", 0, 0, 0], ["Se", "2a", 0.1103, 0, 0.6781], ["I", "4b", 0.1392, 0.2441, 0.2144], ["Br", "2a", 0.3821, 0, 0.7698], ["Br", "2a", 0.7714, 0, 0.5034]], "relaxed_in": "r²SCAN+rVV10", "starting_structure": "a calculated one from the Open Quantum Materials Database"}, "ground_state": {"method": "r²SCAN+rVV10", "program": "our DFT code", "energy_above_hull_meV_per_atom": 25, "magnetic_order": "none"}, "notes_on_the_results": {"notes": ["The remaining notes are on the crystal's structure and ground state.", "The crystal's relaxation began in space group P1 with 6 atoms in the primitive cell, and ended within 0.03 Å of the higher symmetry of space group Cm.", "At its size, the gap in r²SCAN+rVV10 is typically 20 to 40% too narrow, by our tests, and can be under half the real one."]}, "run_times": {"this_property": ["Our DFT code, r²SCAN+rVV10 single point with Bader charges (6 atoms, 192 k-points): 20 s on 16 vCPUs (Intel Xeon)."]}}